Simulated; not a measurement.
{"material": "ZrO2 with Y on 6.25% of the cation sites and compensating vacancies on 1.56% of the O sites, as a (001) film at +2% biaxial strain", "series": ["Fluorite oxides with 2 Y on cation sites and 1 anion vacancy, in a cell of 32 formula units, as a (001) film at +2% strain: the host changes", "ZrO2 with 2 X on cation sites and 1 anion vacancy, in a cell of 32 formula units, as a (001) film at +2% strain: the element X changes", "ZrO2 with 2 Y on cation sites and 1 anion vacancy, in a cell of 32 formula units, as a (001) film: the strain changes", "ZrO2 with 2n Y on cation sites and n anion vacancies, in a cell of 32 formula units, as a (001) film at +2% strain: the number n changes"], "method": "Plane-wave PAW DFT in our DFT code, with static nuclei, in a neutral periodic cell of 32 formula units, Zr30Y2O63. Structures were searched with the learned potential PET-MAD, which also proposed the steps, and relaxed on r²SCAN+rVV10's forces at the k-point (¼, ¼, ¼). Values in r²SCAN, PBEsol and LDA are each relaxed again in that functional, on its own lattice, and HSE06's are single points on the r²SCAN+rVV10 structures. Energies, gaps and charges are taken on four k-points that include Γ, after a search for lower electronic states, which also tries spin in the main method, and in the others if the gap is narrow. A gap is between the last filled and the first empty level there, a defect's included. The smooth cutoff is centred at 570 eV, or 510 eV in HSE06. The film is a bulk cell with no surfaces, whose plane is held at this strain from the same composition's stress-free polar phase (positive is tensile). It can stretch and shear out of that plane. The polar phase's long axis is a, its polar and spacer layers alternate along b, and its polar axis is c. Space groups are those of the pure oxides. Each phase was tested for a plateau by relaxing its atoms further, towards 0.001 eV/Å, and then its cell if they moved, and any fall of over 0.5 meV per formula unit was kept. The cations are in one fixed quasi-random arrangement. Coordinations are Hoppe's effective ones, with their weighted bond lengths. PET-MAD tried each compensating vacancy or guest anion on each site in turn, separately in each stress-free phase. The search for the tetragonal phase leans against forms in which Hf and Zr lose their eighth bond, and of two searches for a sevenfold phase, one that keeps it whole is preferred to one that half collapses. Each rival phase is clamped to the same plane, in the lowest of the orientations that fit it best. The polar phase has the film's named orientation, and is listed again in its own lowest one, which is the fair match for its rivals. Lattices are in the first one's axes. The orientations that are tried follow the pure phase's shape and symmetry, so with dopants or vacancies an untried one can lie lower. The other methods keep the main one's orientations, which needn't be their lowest, as the functionals differ in how far they favour a denser one. A phase that wasn't found may last in an orientation that fits less well. Two cells' levels are lined up by the mean electrostatic potential at their O atoms. There is no vibrational, surface or interface energy.", "known_errors": ["The checks against measurements give mean differences, for r²SCAN+rVV10 unless another method is named. Our marks were set beforehand. A value's is in brackets, and changes between compositions or stresses have to be within 50% of their size, with 80% going the right way.", "The polar phase's lattice constants, against measured ones of HfO2 with Ce, Y or Zr and of ZrO2: 0.6% off on 16 values (mark 1%). This met our marks.", "The HSE06 gap, against a film of Hf0.5Zr0.5O2: 6% too high on 1 value (mark 10%). This met our marks.", "The tetragonal phase's energy over the monoclinic's at 0 K, against the heats of that change in hot HfO2 and ZrO2: 28% too high on 2 values (mark 30%); the change is 98% off. This missed our marks.", "Whether the dopants with which one lab found a high remanent polarisation (Y, La, Sr, Ba, Nd, Sm and Er) favour polar over monoclinic HfO2, at 6.25%, more than those with a low one (Al, Ga, In, Mg, Co and Ni): 42 of 42 pairs go the right way. This met our marks. The order within either group wasn't tested.", "Which way HfO2's phases move with more Y, Sr, Ba, Mg or Ce, against experiment: 5 of 6 go the right way. This met our marks. The wrong one is Mg's.", "Other dopants weren't checked, nor the effects of vacancies or strain.", "VASP's r²SCAN+rVV10 differs by 6% on 23 energies (of 36 meV per formula unit on average).", "In undoped crystals, on 33 energies (of 47 meV per formula unit on average), the differences from the RPA are 6% for r²SCAN+rVV10, 33% for r²SCAN, 13% for PBEsol, 35% for LDA and 50% for HSE06.", "A doped cell's stress-free phases are searched twice, the second time harder. So a lower form may remain.", "Another quasi-random arrangement of the dopants changed 84 energies between phases by 24% on average, and 28 meV per formula unit at most."], "doubts": ["Some of these results are doubtful; see the notes after them."], "energy_over_the_polar_phase_meV_per_formula_unit": {"monoclinic (P2₁/c)": {"r²SCAN+rVV10": -56.8, "r²SCAN": -73.1, "PBEsol": -74.2, "LDA": -61.9, "HSE06": -91.9, "methods_agree_on_the_sign": "yes"}, "antipolar orthorhombic (Pbca)": {"r²SCAN+rVV10": -17.8, "r²SCAN": -11.6, "PBEsol": -15.6, "LDA": -19.7, "HSE06": -8.3, "methods_agree_on_the_sign": "yes"}, "tetragonal (P4₂/nmc)": {"r²SCAN+rVV10": 9.7, "r²SCAN": 1.4, "PBEsol": 4.6, "LDA": 12.6, "HSE06": -5.8, "methods_agree_on_the_sign": "no"}, "best-oriented polar": {"r²SCAN+rVV10": -13.9, "r²SCAN": -13.8, "PBEsol": -12.9, "LDA": -12.7, "HSE06": -14.7, "methods_agree_on_the_sign": "yes"}}, "lowest_of_these": {"r²SCAN+rVV10": "monoclinic", "r²SCAN": "monoclinic", "PBEsol": "monoclinic", "LDA": "monoclinic", "HSE06": "monoclinic"}, "changes": {"from": "ZrO2 with Y on 6.25% of the cation sites and compensating vacancies on 1.56% of the O sites, as a (001) film at 0% biaxial strain", "the monoclinic (P2₁/c) phase's energy over that of the polar phase in the film's named orientation, in meV per formula unit": {"r²SCAN+rVV10": -38.7, "r²SCAN": -40.6, "PBEsol": -38.6, "LDA": -39.5, "HSE06": -48.0, "methods_agree_on_the_sign": "yes"}, "the antipolar orthorhombic (Pbca) phase's energy over that of the polar phase in the film's named orientation, in meV per formula unit": {"r²SCAN+rVV10": -10.6, "r²SCAN": -8.4, "PBEsol": -10.5, "LDA": -12.3, "HSE06": -7.4, "methods_agree_on_the_sign": "yes"}, "the tetragonal (P4₂/nmc) phase's energy over that of the polar phase in the film's named orientation, in meV per formula unit": {"r²SCAN+rVV10": 1.6, "r²SCAN": -11.1, "PBEsol": -5.0, "LDA": 17.2, "HSE06": -20.8, "methods_agree_on_the_sign": "no"}, "the best-oriented polar phase's energy over that of the polar phase in the film's named orientation, in meV per formula unit": {"r²SCAN+rVV10": -13.9, "r²SCAN": -13.8, "PBEsol": -12.9, "LDA": -12.7, "HSE06": -14.7, "methods_agree_on_the_sign": "yes"}, "the polar phase's gap, in eV": {"r²SCAN+rVV10": -0.01, "r²SCAN": 0.0, "PBEsol": 0.0, "LDA": -0.03, "HSE06": -0.02, "methods_agree_on_the_sign": "too close to tell"}, "the polar phase's last filled and first empty levels, in eV": {"HSE06": [-0.03, -0.05]}}, "phases": {"polar orthorhombic (Pca2₁)": {"search": "PET-MAD relaxed 17 starts, of which 17 kept this phase, and r²SCAN+rVV10 refined 1.", "r²SCAN+rVV10": {"a_b_c_A": [5.386, 5.178, 5.052], "angles_deg": [89.7, 90.0, 90.0], "volume_per_cation_site_A3": 35.22, "by_element": {"Y": {"coordination": 6.3, "bond_A": 2.278, "bader_charge_e": 2.25}, "Zr": {"coordination": 6.5, "bond_A": 2.153, "bader_charge_e": 2.69}, "O": {"coordination": 3.3, "bond_A": 2.159, "bader_charge_e": -1.35}}, "mean_anion_shifts_from_fluorite_A": {"tetragonal_along_a": 0.371, "polar_along_c": 0.247, "antipolar_along_c": 0.249}, "mean_stress_in_the_plane_GPa": 7.7, "rms_shift_from_the_pure_phase_A": 0.11}, "r²SCAN": {"a_b_c_A": [5.401, 5.189, 5.069], "angles_deg": [89.7, 90.0, 90.0]}, "PBEsol": {"a_b_c_A": [5.371, 5.167, 5.037], "angles_deg": [89.7, 90.0, 90.0]}, "LDA": {"a_b_c_A": [5.325, 5.132, 4.992], "angles_deg": [89.7, 90.0, 90.0]}, "gap_eV": {"r²SCAN+rVV10": 3.72, "r²SCAN": 3.8, "PBEsol": 3.34, "LDA": 3.29, "HSE06": 4.82}, "lowest_sites_found": [{"what": "anion vacancy", "bonded_sites": ["Y", "Zr", "Zr"], "nearest_dopant_A": 2.1}]}, "monoclinic (P2₁/c)": {"search": "PET-MAD relaxed 20 starts, of which 20 kept this phase, and r²SCAN+rVV10 refined 2.", "r²SCAN+rVV10": {"a_b_c_A": [5.386, 5.178, 5.181], "angles_deg": [90.2, 99.4, 90.0], "volume_per_cation_site_A3": 35.64, "by_element": {"Y": {"coordination": 6.8, "bond_A": 2.27, "bader_charge_e": 2.25}, "Zr": {"coordination": 6.6, "bond_A": 2.137, "bader_charge_e": 2.68}, "O": {"coordination": 3.4, "bond_A": 2.145, "bader_charge_e": -1.35}}, "mean_stress_in_the_plane_GPa": 0.1}, "r²SCAN": {"a_b_c_A": [5.401, 5.189, 5.194], "angles_deg": [90.2, 99.5, 90.0]}, "PBEsol": {"a_b_c_A": [5.371, 5.167, 5.174], "angles_deg": [90.2, 99.8, 90.0]}, "LDA": {"a_b_c_A": [5.325, 5.132, 5.135], "angles_deg": [90.2, 99.8, 90.0]}, "gap_eV": {"r²SCAN+rVV10": 4.01, "r²SCAN": 4.08, "PBEsol": 3.59, "LDA": 3.52, "HSE06": 5.11}, "last_filled_and_first_empty_levels'_shifts_from_the_polar_phase_eV": {"HSE06": [0.07, 0.35]}, "lowest_sites_found": [{"what": "anion vacancy", "bonded_sites": ["Zr", "Zr", "Zr"], "nearest_dopant_A": 3.6}]}, "antipolar orthorhombic (Pbca)": {"search": "PET-MAD relaxed 18 starts, of which 18 kept this phase, and r²SCAN+rVV10 refined 1.", "r²SCAN+rVV10": {"a_b_c_A": [5.386, 5.178, 4.972], "angles_deg": [90.0, 90.3, 90.0], "volume_per_cation_site_A3": 34.67, "by_element": {"Y": {"coordination": 6.4, "bond_A": 2.273, "bader_charge_e": 2.24}, "Zr": {"coordination": 6.7, "bond_A": 2.159, "bader_charge_e": 2.69}, "O": {"coordination": 3.4, "bond_A": 2.162, "bader_charge_e": -1.35}}, "mean_stress_in_the_plane_GPa": 6.5}, "r²SCAN": {"a_b_c_A": [5.401, 5.189, 4.986], "angles_deg": [90.0, 90.3, 90.0]}, "PBEsol": {"a_b_c_A": [5.371, 5.167, 4.961], "angles_deg": [90.0, 90.3, 90.0]}, "LDA": {"a_b_c_A": [5.325, 5.132, 4.924], "angles_deg": [90.0, 90.3, 90.0]}, "gap_eV": {"r²SCAN+rVV10": 3.87, "r²SCAN": 3.96, "PBEsol": 3.46, "LDA": 3.41, "HSE06": 4.98}, "last_filled_and_first_empty_levels'_shifts_from_the_polar_phase_eV": {"HSE06": [-0.1, 0.06]}, "lowest_sites_found": [{"what": "anion vacancy", "bonded_sites": ["Y", "Zr", "Zr"], "nearest_dopant_A": 2.0}]}, "tetragonal (P4₂/nmc)": {"search": "PET-MAD relaxed 1 start, of which 0 kept this phase, and r²SCAN+rVV10 refined 1.", "r²SCAN+rVV10": {"a_b_c_A": [5.386, 5.178, 5.097], "angles_deg": [91.2, 86.3, 90.0], "volume_per_cation_site_A3": 35.46, "by_element": {"Y": {"coordination": 7.5, "bond_A": 2.336, "bader_charge_e": 2.27}, "Zr": {"coordination": 6.1, "bond_A": 2.133, "bader_charge_e": 2.68}, "O": {"coordination": 3.1, "bond_A": 2.142, "bader_charge_e": -1.35}}, "mean_stress_in_the_plane_GPa": 4.4, "rms_shift_from_the_pure_phase_A": 0.32, "share_of_Hf_and_Zr_with_eight_bonds_of_those_that_vacancies_allow": 0.15}, "r²SCAN": {"a_b_c_A": [5.401, 5.189, 5.118], "angles_deg": [91.2, 86.1, 90.0]}, "PBEsol": {"a_b_c_A": [5.371, 5.167, 5.093], "angles_deg": [91.3, 85.9, 90.0]}, "LDA": {"a_b_c_A": [5.325, 5.132, 5.04], "angles_deg": [91.1, 86.3, 90.0]}, "gap_eV": {"r²SCAN+rVV10": 4.47, "r²SCAN": 4.55, "PBEsol": 4.01, "LDA": 3.92, "HSE06": 5.59}, "last_filled_and_first_empty_levels'_shifts_from_the_polar_phase_eV": {"HSE06": [-0.07, 0.7]}, "lowest_sites_found": [{"what": "anion vacancy", "bonded_sites": ["Zr", "Zr", "Zr", "Zr"], "nearest_dopant_A": 4.2}]}, "best-oriented polar": {"search": "PET-MAD relaxed 18 starts, of which 18 kept this phase, and r²SCAN+rVV10 refined 2.", "r²SCAN+rVV10": {"a_b_c_A": [5.386, 5.178, 5.018], "angles_deg": [89.7, 90.2, 90.0], "volume_per_cation_site_A3": 34.98, "by_element": {"Y": {"coordination": 6.3, "bond_A": 2.273, "bader_charge_e": 2.24}, "Zr": {"coordination": 6.5, "bond_A": 2.15, "bader_charge_e": 2.69}, "O": {"coordination": 3.3, "bond_A": 2.155, "bader_charge_e": -1.35}}, "mean_stress_in_the_plane_GPa": 5.6}, "r²SCAN": {"a_b_c_A": [5.401, 5.189, 5.033], "angles_deg": [89.7, 90.2, 90.0]}, "PBEsol": {"a_b_c_A": [5.371, 5.167, 5.005], "angles_deg": [89.7, 90.2, 90.0]}, "LDA": {"a_b_c_A": [5.325, 5.132, 4.964], "angles_deg": [89.7, 90.2, 90.0]}, "gap_eV": {"r²SCAN+rVV10": 3.77, "r²SCAN": 3.85, "PBEsol": 3.39, "LDA": 3.34, "HSE06": 4.88}, "last_filled_and_first_empty_levels'_shifts_from_the_polar_phase_eV": {"HSE06": [-0.02, 0.04]}}, "non-polar orthorhombic (Pbcn)": {"not_found": "It wasn't found without stress, so it wasn't tried as a film."}}, "r²SCAN+rVV10_structure_of_the_polar_phase": {"cell_A": [[10.772, 0.0, 0.0], [0.0, 10.356, 0.0], [-0.004, 0.048, 10.103]], "fractional_positions": {"Y": "0.0112 0.0045 0.0025; 0.2334 0.5157 0.2582", "Zr": "0.0138 0.0081 0.4988; 0.9832 0.2460 0.2508; 0.9825 0.2438 0.7509; 0.0144 0.5076 0.0006; 0.0146 0.5065 0.5033; 0.9854 0.7429 0.2489; 0.9845 0.7406 0.7503; 0.2338 0.0091 0.2537; 0.2332 0.0034 0.7450; 0.2585 0.2307 0.9803; 0.2634 0.2414 0.5006; 0.2359 0.5069 0.7513; 0.2646 0.7437 0.9995; 0.2653 0.7456 0.5033; 0.5148 0.0073 0.0021; 0.5160 0.0046 0.5031; 0.5022 0.2373 0.2578; 0.4870 0.2432 0.7505; 0.5135 0.5087 0.9960; 0.5115 0.5110 0.4954; 0.4854 0.7454 0.2490; 0.4858 0.7425 0.7506; 0.7407 0.0063 0.2498; 0.7355 0.0069 0.7523; 0.7641 0.2446 0.0007; 0.7657 0.2430 0.5015; 0.7340 0.5109 0.2496; 0.7336 0.5075 0.7474; 0.7666 0.7400 0.9959; 0.7661 0.7440 0.5002", "O": "0.1477 0.1477 0.1262; 0.1101 0.1425 0.3736; 0.1385 0.1384 0.6211; 0.1182 0.1462 0.8670; 0.0703 0.4029 0.1732; 0.1729 0.4020 0.4376; 0.0661 0.4084 0.6831; 0.1859 0.4079 0.9340; 0.1311 0.6529 0.1220; 0.1092 0.6439 0.3792; 0.1414 0.6392 0.6258; 0.1107 0.6352 0.8727; 0.0723 0.9090 0.1932; 0.1860 0.9126 0.4332; 0.0676 0.9049 0.6751; 0.1857 0.9015 0.9180; 0.3916 0.1419 0.1211; 0.3656 0.1134 0.3727; 0.3918 0.1126 0.6228; 0.3628 0.1015 0.8710; 0.4148 0.3581 0.3983; 0.3174 0.3415 0.6753; 0.4252 0.3454 0.9247; 0.3903 0.6121 0.1240; 0.3667 0.6229 0.3806; 0.3892 0.6079 0.6274; 0.3612 0.6114 0.8748; 0.3228 0.8532 0.1706; 0.4326 0.8493 0.4241; 0.3222 0.8437 0.6749; 0.4363 0.8426 0.9266; 0.6425 0.1400 0.1285; 0.6161 0.1385 0.3806; 0.6412 0.1407 0.6289; 0.6077 0.1408 0.8787; 0.5566 0.4047 0.1688; 0.6714 0.4000 0.4180; 0.5657 0.4039 0.6680; 0.6768 0.4048 0.9204; 0.6380 0.6404 0.1236; 0.6107 0.6408 0.3731; 0.6376 0.6392 0.6219; 0.6127 0.6409 0.8724; 0.5684 0.9119 0.1788; 0.6830 0.9055 0.4253; 0.5690 0.9060 0.6764; 0.6810 0.9085 0.9285; 0.8845 0.1186 0.1310; 0.8614 0.1094 0.3787; 0.8901 0.1103 0.6258; 0.8555 0.1154 0.8728; 0.8145 0.3498 0.1745; 0.9263 0.3463 0.4252; 0.8179 0.3459 0.6733; 0.9320 0.3422 0.9275; 0.8865 0.6094 0.1240; 0.8588 0.6096 0.3741; 0.8882 0.6105 0.6245; 0.8594 0.6013 0.8736; 0.8218 0.8466 0.1705; 0.9314 0.8436 0.4267; 0.8168 0.8438 0.6755; 0.9270 0.8303 0.9207"}}, "notes_on_the_results": {"doubts": ["The cell that is listed as tetragonal is so only on average. It has distorted with the cell's own period, and only 15% of the Hf and Zr that could have eight bonds keep them. An undistorted tetragonal phase would lie higher."]}, "run_times": ["one phase's search with PET-MAD, and its r²SCAN+rVV10 relaxations in our DFT code, 5 runs (95 atoms): 616 to 1,074 s each on 4 vCPUs (AMD EPYC).", "one phase's search with PET-MAD, and its r²SCAN+rVV10 relaxations in our DFT code, 5 runs (95 atoms): 674 to 1,140 s each on 8 vCPUs (AMD EPYC).", "tighter r²SCAN+rVV10 relaxations of the phases in our DFT code, 6 runs (95 atoms): 41 to 78 s each on 8 vCPUs (AMD EPYC, Intel Xeon).", "one phase's r²SCAN+rVV10 relaxations in our DFT code as a clamped film, with starts and steps from PET-MAD, 5 runs (95 atoms): 140 to 391 s each on 8 vCPUs (AMD EPYC, Intel Xeon).", "r²SCAN+rVV10 single points in our DFT code, with a search for lower electronic states and Bader charges (95 atoms): 4,479 s on 8 vCPUs (Intel Xeon).", "the phases, bands and saddle relaxed again in r²SCAN, in our DFT code, with steps from PET-MAD (95 atoms): 2,710 s on 8 vCPUs (Intel Xeon).", "tighter r²SCAN relaxations of the phases in our DFT code (95 atoms): 629 s on 8 vCPUs (Intel Xeon).", "r²SCAN single points in our DFT code, with a search for lower electronic states (95 atoms): 374 s on 8 vCPUs (AMD EPYC).", "the phases, bands and saddle relaxed again in PBEsol, in our DFT code, with steps from PET-MAD (95 atoms): 2,715 s on 8 vCPUs (Intel Xeon).", "tighter PBEsol relaxations of the phases in our DFT code (95 atoms): 647 s on 8 vCPUs (Intel Xeon).", "PBEsol single points in our DFT code, with a search for lower electronic states (95 atoms): 139 s on 8 vCPUs (AMD EPYC).", "the phases, bands and saddle relaxed again in LDA, in our DFT code, with steps from PET-MAD (95 atoms): 4,749 s on 8 vCPUs (Intel Xeon).", "tighter LDA relaxations of the phases in our DFT code (95 atoms): 252 s on 8 vCPUs (Intel Xeon).", "LDA single points in our DFT code, with a search for lower electronic states (95 atoms): 342 s on 8 vCPUs (Intel Xeon).", "HSE06 single points in our DFT code, with a search for lower electronic states (95 atoms): 2,430 s on 16 vCPUs (AMD EPYC).", "HSE06 single points in our DFT code, with a search for lower electronic states, 2 runs (95 atoms): 13 to 72 s each on one H100."]}